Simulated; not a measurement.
{"formula": "La2Zn2I", "space_group": "R-3m", "property": "electric field gradients and quadrupole couplings", "method": {"name": "r²SCAN+rVV10", "program": "dft", "known_error": "In our tests on 74 crystals, none a known magnet or with a U, 83 quadrupole couplings lay typically 10% from the measured ones, but small ones can be far off, and in four salts with nearly degenerate d orbitals Fe's Mössbauer splittings were mostly 1.6 to 3 times too large."}, "notes": ["The gradients are for atoms at rest. Vzz is the tensor's principal value of largest size. A coupling is the size of eQVzz/h, for the isotope's tabulated quadrupole moment Q (Stone, IAEA, INDC(NDS)-0833, 2021).", "Spin–orbit coupling is left out, which can move the gradients at and beside I. In our tests it moved some heavy elements' by next to nothing, and Bi's in Bi₂Se₃ by over half.", "The gradients are those of the magnetic state, whose order, uneven filling of the orbitals or slight distortion can give a site a gradient or an asymmetry that the structure's symmetry forbids. Where it makes a site's atoms differ, the largest is given. An NQR line leaves out the hyperfine field of that order, which would split it.", "The remaining notes are on the crystal's structure and ground state.", "r²SCAN+rVV10 can give a metal moments that are too large, or that the real one lacks, and can choose the wrong order."], "caution": "Some of these results are doubtful; see the notes after them.", "values": {"sites": {"La": {"Vzz_1e21_V_per_m2": 0.16, "asymmetry": 0.0, "isotope": "139La", "quadrupole_coupling_size_MHz": 0.801, "highest_NQR_line_MHz": 0.172}, "Zn": {"Vzz_1e21_V_per_m2": 6.43, "asymmetry": 0.0, "isotope": "67Zn", "quadrupole_coupling_size_MHz": 19.0, "highest_NQR_line_MHz": 5.69}, "I": {"Vzz_1e21_V_per_m2": 0.94, "asymmetry": 0.0, "Vzz_axis": "along c", "isotope": "127I", "quadrupole_coupling_size_MHz": 15.6, "highest_NQR_line_MHz": 4.69}}}, "structure": {"cell": {"a": 4.403, "c": 25.252}, "sites": [["La", "6c", 0, 0, 0.425], ["Zn", "6c", 0, 0, 0.1707], ["I", "3a", 0, 0, 0]], "relaxed_in": "r²SCAN+rVV10", "starting_structure": "a calculated one from the Alexandria database"}, "ground_state": {"method": "r²SCAN+rVV10", "program": "dft", "energy_above_hull_meV_per_atom": 0, "magnetic_order": "ferromagnetic", "kind_of_order_is_decided_in_this_method": false}, "notes_on_the_results": {"notes": ["By Löwdin's projections, I's p orbital along the axis of Vzz holds 1.72 electrons, and the two across it 1.76 each on average. These counts move charge from anions to cations, so they compare only between sites with like neighbours, and to about 0.03 electron. In our tests an imbalance of under 0.2 electron followed the gradient poorly.", "At La and Zn, a coarser mesh of k-points may change the gradient by up to a quarter, or by 0.04 × 10²¹ V/m² where it is small.", "The remaining notes are on the crystal's structure and ground state.", "An estimate puts this formula's other structure higher. It rests on a stored DFT result in the DFT code's r²SCAN+rVV10.", "The magnetic order is undecided, since a rougher run with opposed spins, which are slight within the atomic spheres, ended near or below parallel spins and wasn't followed up."]}, "run_times": {"this_property": ["r²SCAN+rVV10 single point with electric field gradients, 2 runs (5 atoms, spin-polarised): 35 s (1,350 k-points) and 1.9 min (3,200 k-points) on 16 vCPUs (Intel Xeon).", "r²SCAN+rVV10 single point (5 atoms, 1,024 k-points, spin-polarised): 18 s on 16 vCPUs (AMD EPYC).", "Together these used 44 vCPU-minutes."]}}